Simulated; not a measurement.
{"formula": "SrCu4Si", "space_group": "Cmmm", "property": "orbital make-up of the electronic states", "method": {"name": "r²SCAN, with Löwdin's projections of the states", "program": "our DFT code", "known_error": "In our tests on 61 crystals, our DFT code and VASP agreed within 0.05 eV on a centre and 1 point on a share nine times in ten, but another choice of orbitals often changes a share by 10 to 60% of itself, and typically moves a centre by 0.1 eV, or by 0.3 for an early metal's d and 0.7 for a metal's p."}, "notes": ["Our DFT code projects the states on free atoms' orbitals, made orthogonal by Löwdin's method, and our own script averages over energy, so counts and shares are approximate.", "A shell's centre is the mean energy of the middle 80% of its filled states, over all its element's atoms, and its marks are the means around their 10% and 90% points. Its count includes its share of the bonds, so a formally empty shell has one too.", "Energies are from the Fermi level, and states are counted down to −12 eV, or −17 for Si 3p. A shell may have gaps between its marks, so its centre is a mean and needn't be a level. Weight in a distant band can pull a mark far out, and the centre too.", "Densities of states are of both spins, and are converged to about 5%, except beside narrow peaks and in dips. Those at the Fermi level are averaged over about 0.1 eV, so beside a steep edge they take in its tail.", "The rest of the states lies in shells that aren't named, such as most elements' outer s, or in no orbital, as between the atoms. Most metals' empty p shells aren't projected on, so their neighbours' counts and shares take in part of that weight.", "The empty d shell of Sr is projected on for the shares, and not for the counts.", "The d shell of Sr is wide enough to take in part of the neighbours' states, so its weight at the Fermi level can be too high."], "structure": {"cell": {"a": 5.373, "b": 8.715, "c": 4.023}, "sites": [["Sr", "2a", 0, 0, 0], ["Cu", "4f", 0.25, 0.25, 0.5], ["Cu", "4i", 0, 0.346, 0], ["Si", "2c", 0.5, 0, 0.5]], "relaxed_in": "r²SCAN", "starting_structure": "a calculated one from the Alexandria database"}, "values": {"filled_shells": {"Cu 3d": {"electrons_per_atom": 9.8, "centre_eV": -3.22, "lower_mark_eV": -4.3, "upper_mark_eV": -2.3}, "Si 3p": {"electrons_per_atom": 3.7, "centre_eV": -3.5, "lower_mark_eV": -6.2, "upper_mark_eV": -0.6}}, "states_at_the_fermi_level_per_eV_per_atom": 0.42, "mean_states_per_eV_per_atom_in_ranges_from_the_fermi_level": {"−1.5 to 0 eV": 0.43, "−0.3 to 0 eV": 0.41, "0 to 0.3 eV": 0.39, "0 to 1.5 eV": 0.33}, "shares_at_the_fermi_level_percent": {"Sr 4d": 27, "Si 3p": 20, "Cu 3d": 19, "the rest": 33}, "states_at_the_fermi_level_per_eV_per_atom_of_its_element": {"Sr 4d": 0.68, "Cu 3d": 0.12, "Si 3p": 0.51}}, "ground_state": {"method": "r²SCAN", "program": "our DFT code", "energy_above_hull_meV_per_atom": 47, "magnetic_order": "none"}, "notes_on_the_results": {"notes": ["Within 1.5 eV of the Fermi level the density of states, per eV and atom and averaged over about 0.1 eV, is highest (0.53) at −0.75 eV. Within 1.5 eV of the Fermi level it is lowest (0.27) at the upper end of that range."]}, "run_times": {"this_property": ["Our DFT code, r²SCAN single point with density of states, 2 runs (6 atoms, 576 k-points, 3,136-point k-mesh for the density of states): 16 to 17 s each on 16 vCPUs (AMD EPYC).", "Of these, the runs added for the analysis of the shells (methods run: r²SCAN) used 4.5 vCPU-minutes.", "Of these, the runs added for the analysis of the Fermi level (methods run: r²SCAN) used 4.3 vCPU-minutes.", "A calculation may also rest on runs that weren't added for it."]}}